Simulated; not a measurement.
{"formula": "YMg4Pd", "space_group": "Pmma", "property": "optical response and colour of a metal", "method": {"name": "r²SCAN", "program": "dft", "known_error": "In our tests on 21 metals, its reflectance near 633 nm missed the measured one by 4 percentage points in the median, but by 19 to 28 in copper, TiN and AuAl₂, and in an earlier test by 38 in VN."}, "notes": ["The spectrum is that of independent particles, without local fields or spin–orbit coupling. The free electrons' damping isn't calculated, but taken as 0.1 eV. The transitions between bands are smeared by 0.1 eV, and their lifetimes, which would smooth peaks and dips, are left out.", "A reflectance is a flat surface's at normal incidence, and the colour is that of its mirror reflection in daylight. They and ε are means over polarisations. The film is free-standing and has that mean ε, and the sunlight is AM1.5G. The sphere is far smaller than the wavelength, and a value for a range is a mean over photon energy.", "The lowest plasmon is taken as the first energy at which ε₁ rises through zero with an ε₂ under 2, or under 5 if that zero is sharp. The strongest peak of energy loss can lie far higher. Over 8 eV ε₁ often grazes zero, so the plasmon can be many eV wide, and another zero could have counted. Its energy hasn't been tested against measurement."], "values": {"unscreened_plasma_energy_of_free_electrons_eV": 3.92, "least_unscreened_plasma_energy_over_polarisations_eV": 2.91, "polarisation_of_plasmon_and_onset": "along b", "lowest_plasmon_eV": 11.13, "interband_onset_eV": null, "reflectance_percent": {"450 nm": 63, "550 nm": 69, "633 nm": 68, "650 nm": 68}, "permittivity_at_633_nm": {"ε1": -13, "ε2": 19}, "interband_ε2": {"0.5 eV": 82, "0.75 eV": 57, "1 eV": 37, "1.25 eV": 30, "1.5 eV": 26, "2 eV": 18, "3 eV": 7.0, "5 eV": 4.0}, "plasmonic_quality_−ε1/ε2_at_633_nm": 0.67, "colour_CIELAB": {"L*": 86, "a*": -1, "b*": 4, "C*": 4}, "sunlight_absorbed_by_an_opaque_piece_percent": 31, "daylight_through_a_10_nm_film_percent": 28, "width_of_hyperbolic_range_eV": 0.0, "absorption_of_a_small_sphere_in_water_um2_per_um3": {"400 to 700 nm": 22, "700 to 1350 nm": 4.6}, "mean_interband_ε2_from_800_to_2500_nm": 43}, "structure": {"cell": {"a": 8.717, "b": 4.164, "c": 7.406}, "sites": [["Y", "2e", 0.25, 0, 0.4044], ["Mg", "2a", 0, 0, 0], ["Mg", "2f", 0.25, 0.5, 0.0497], ["Mg", "4j", 0.0602, 0.5, 0.6948], ["Pd", "2e", 0.25, 0, 0.7943]], "relaxed_in": "r²SCAN", "starting_structure": "a calculated one from the Alexandria database"}, "ground_state": {"method": "r²SCAN", "program": "dft", "energy_above_hull_meV_per_atom": 19, "magnetic_order": "none"}, "notes_on_the_results": {"notes": ["The free electrons' plasma energy is 3.92 eV (4.1 along a, 4.5 along b and 2.9 along c). The plasmon is given for light polarised along b, where the crystal conducts best. With the transitions between bands, the lowest plasmon lies at 11.13 eV, where that polarisation's ε₁ rises through zero and ε₂, with the free electrons' part, is 0.50.", "For light polarised along b, the ε₂ of the transitions between bands is already over 1 at 0.3 eV, the lowest energy that is looked at, so no onset is given. A clear window, in which it stays under 1 just above the plasmon, is looked for only where the plasmon lies under 5 eV.", "At 633 nm, depending on the polarisation, it reflects 66% along a, 72% along b and 67% along c, a contrast of 6 points.", "The absorption of a small sphere of it in water has no strong, clear peak between 0.5 and 5 eV, but rises to 134 μm² per μm³ by 5 eV. The sphere's plasmon needs ε₁ near −3.5 and a small ε₂."]}, "run_times": {"this_property": ["r²SCAN single point with independent-particle optics (12 atoms, 240 k-points, 96 empty bands, k·p interpolation between the k-points): 30 min on 4 vCPUs (AMD EPYC)."]}}